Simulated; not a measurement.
{"fragment": "HCHO", "formula": "CH2O", "covered_by": "(CH3)3CN*, 5 in the cell, or 2.9 a nm²", "face": "Mo(110)", "about": "Part of a network of reactions for the thermal atomic layer deposition of Mo on itself. The slab was cut from the crystal at rev-vdW-DF2's lattice (a = 3.149 Å), and is 6.7 Å thick, with its lowest 50% of atoms held. In rev-vdW-DF2's tests of this slab with Cl, CO and an adatom, a finer k-mesh than the energies' moved an energy of adsorption by up to 0.03 eV (1.5%), a wider cell (where the site was the same) by 0.02 eV (0.8%), and more held layers by 0.02 eV (0.9%), where the percentages are of those energies' mean size. ", "method": "Plane-wave PAW DFT in our DFT code. rev-vdW-DF2 made the structures and vibrations, from starts that learned potentials proposed, and r²SCAN+rVV10, optB88-vdW and RPBE are single points on those structures. optB88-vdW is close kin to rev-vdW-DF2, so their agreement shows little. RPBE has no dispersion, so it binds large fragments too weakly, to the slab and to each other. A star marks what is adsorbed. Energies are electronic, with no zero-point energy unless they say so. PET-MAD ran with D3 dispersion. The slab is Mo100, with its lowest 50 atoms held, in a cell of 1.75 nm² by 25 Å, with a dipole correction. Its k-mesh is 2×2 shifted for structures and 3×3 for energies, which are extrapolated from a Gaussian smearing of 0.2 eV. Each energy had a search for lower electronic states. rev-vdW-DF2's also tested for a magnet, and the other methods have spin only where it found one. In a bond or a structure the slab's atoms are marked (s) and the layer's (l), and z is from the slab's highest atom under the layer alone. Atoms count as bonded within 1.22 times the sum of their covalent radii plus 0.1 Å, and hollows of different stacking aren't told apart. Wavenumbers are with the slab held still, so by the reduced mass the stretch of a bond to one of its atoms is too low, by up to about half where that atom is much the lighter. The layer is held still too, so the stretch of a heavy atom's bond to one of its light atoms can be several times too low. The layer's copies are spectators, and whatever the equation names is added to them. Every structure has that same count, which stay whole on the slab but are arranged anew, and its energy is taken against the layer alone, as its own search arranged it, which needn't be the lowest way. What is added can squeeze the spectators into the rest of a small cell, which can cost more than on a wide face at this coverage. Only a metal atom that is added, bare or in a complex, may bond to spectators, and not if one of its ligands is their like. Any other bond to one counts as another species, and so as another step. Whether such a layer would form, or last at a process's temperature, isn't tested here.", "the_layer_alone_in_rev-vdW-DF2": {"copies_by_their_bonds": {"N to 3 Mo": 5}}, "known_errors": ["Against 9 binding energies of H, O and small molecules on Ru, Rh and Ir, derived from measurements, the mean absolute error was 0.33 eV (29% of the mean size) in rev-vdW-DF2, 0.49 (43%) in r²SCAN+rVV10, 0.33 (29%) in optB88-vdW and 0.29 (25%) in RPBE. In rev-vdW-DF2, all of them were too strong. RPBE's error is mostly that of NH₃ and two alkanes, which it binds too weakly or not at all. In rev-vdW-DF2, 7 differences between them of over 0.2 eV (0.61 on average) were 25% off, and 100% had the right sign. So rev-vdW-DF2 missed our pass mark (0.2 eV and 25%, with differences under 50% off and 85% right in sign). Trends between faces are barely tested. No measured case had a halogen, a precursor or a large ligand, or was on Mo or a compound.", "That check is of clean faces. Among spectators only two values were checked, water's binding among O on Ru and CO's barrier to burning among O on Rh (with 0.44 of a layer, against the measured 0.5), and the mean absolute error was 0.18 eV (20% of the mean size) in rev-vdW-DF2, 0.33 (37%) in r²SCAN+rVV10, 0.18 (21%) in optB88-vdW and 0.27 (30%) in RPBE. These are too few for a pass.", "A lower arrangement may exist. A fragment that is no step's reactant has seldom had such a start.", "Of 161 random states and tops on covered faces, a search twice as long from another seed found one lower by over 0.1 eV for 29 (18%), by 1.12 eV at most, and only a higher one for 25. It found one for 1 of the 2 that had none.", "In 14 random cases with no spin in the narrower cells, VASP's r²SCAN+rVV10 gave the saddles' heights over their two ends within 0.008 eV of this program's on average (1.0% of their mean size), and 0.04 eV at worst."], "search": "The learned potential PET-MAD relaxed 73 starts, and then 32 changes to the lowest. Another learned potential relaxed the lowest again. DFT relaxed 4 of the proposed structures.", "reaction": "HCHO(g) → HCHO*", "its_energy_eV": {"covered": {"rev-vdW-DF2": -2.16, "r²SCAN+rVV10": -2.4, "optB88-vdW": -2.12, "RPBE": -1.08, "range": "1.32 eV, 68% of their mean size (0.28 eV without RPBE)", "signs": "agree"}, "clean": {"rev-vdW-DF2": -2.39, "r²SCAN+rVV10": -2.68, "optB88-vdW": -2.33, "RPBE": -1.57}}, "rise_from_the_clean_face_eV": {"rev-vdW-DF2": 0.24, "r²SCAN+rVV10": 0.28, "optB88-vdW": 0.21, "RPBE": 0.49, "range": "0.28 eV, 92% of their mean size (0.07 eV without RPBE)", "signs": "agree"}, "in_rev-vdW-DF2": {"bonded": "C to 3 Mo; H to 1 Mo; O to 2 Mo", "bonded_on_the_clean_face": "C to 3 Mo; H to 1 Mo; O to 2 Mo", "bonds_to_the_slab_Å": {"C1–Mo(s)": [2.26, 2.43, 2.57], "H2–Mo(s)": [2.05], "O4–Mo(s)": [2.12, 2.19]}, "own_bonds_Å": {"C1–H2": 1.16, "C1–H3": 1.1, "C1–O4": 1.44}, "bader_charge_e": -1.03, "bader_charges_e": {"C1": 0.0, "H2": -0.02, "H3": 0.04, "O4": -1.05}, "work_function_eV": {"the_layer_alone": 3.5, "with_it": 3.48}, "wavenumbers_cm-1": "185 254 357 413 451 538 830 1054 1155 1386 2362 2959", "to_the_nearest_spectators_Å": ["H3–H(l) 2.02", "H3–H(l) 2.29", "H2–H(l) 2.30"], "structure_Å": "C1 0.00 0.00 1.64; H2 -0.36 -1.07 1.89; H3 -0.35 0.57 2.52; O4 1.44 -0.03 1.61; Mo(s) 1.43 1.44 0.07; Mo(s) -0.52 -1.28 -0.14; Mo(s) -1.23 1.27 -0.02; Mo(s) 2.28 -1.18 -0.04; H(l) 0.19 2.29 3.42; H(l) -2.53 1.09 3.00; H(l) 0.67 -2.82 2.97"}, "notes": ["Some of the clean face's values are from a cell of another width."], "run_times": ["a search for a fragment's layers with the learned potential PET-MAD (226 atoms): 4,236 s on 16 vCPUs (AMD EPYC).", "anneals by molecular dynamics, and relaxations with a learned potential, and not DFT (170 atoms): 142 s on one shared H100.", "relaxations with a learned potential, and not DFT, 2 runs (170 to 174 atoms): 2 to 3 s each on one shared H100.", "rev-vdW-DF2 relaxation of a slab in our DFT code, 8 runs (170 to 174 atoms): 273 to 1,475 s each on 16 vCPUs (AMD EPYC, Intel Xeon).", "a run of our DFT code that needed more memory, 2 runs (170 to 174 atoms): 290 to 297 s each on 16 vCPUs (AMD EPYC).", "rev-vdW-DF2 single point on a slab in our DFT code, with a search for lower electronic states, 2 runs (170 to 174 atoms): 303 to 424 s each on 32 vCPUs (AMD EPYC).", "a search for a fragment's poses with the learned potential PET-MAD (104 atoms): 108 s on 16 vCPUs (AMD EPYC).", "a search for a fragment's poses among spectators with the learned potential PET-MAD (174 atoms): 1,393 s on 16 vCPUs (AMD EPYC).", "r²SCAN+rVV10 single point on a slab in our DFT code, with a search for lower electronic states, 2 runs (170 to 174 atoms): 345 to 675 s each on 16 vCPUs (AMD EPYC, Intel Xeon).", "optB88-vdW single point on a slab in our DFT code, with a search for lower electronic states, 2 runs (170 to 174 atoms): 108 to 123 s each on 16 vCPUs (AMD EPYC).", "RPBE single point on a slab in our DFT code, with a search for lower electronic states, 2 runs (170 to 174 atoms): 95 to 99 s each on 16 vCPUs (AMD EPYC).", "rev-vdW-DF2 single point on a slab in our DFT code, with a search for lower electronic states (170 atoms): 82 s on 16 vCPUs (AMD EPYC).", "rev-vdW-DF2 force constants of an adsorbate by finite differences in our DFT code (174 atoms): 843 s on 16 vCPUs (AMD EPYC)."]}